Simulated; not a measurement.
{"formula": "Fe2CuGe2", "space_group": "Pmma", "property": "magnetic ground state among collinear orders", "method": {"name": "r²SCAN", "program": "dft", "known_error": "On metals of V to Ni other than oxides and halides in our tests, it told rightly whether a magnet has a net moment or is an antiferromagnet in 82 of 96, made strong magnets' net moments 14% too large on average, and gave moments to 13 of 22 that have no magnetic order. Its competing phases and elements may have used one too. Put on one zero, their energies agreed within 0.13 meV per atom in nine of ten, but about one magnetic run in fifty ended in another state."}, "notes": ["The moments are spins alone, and a site's is that within a sphere whose radius is about 0.4 of its atom's shortest bond.", "A label such as Fe1 counts that element's sites, in the structure's order.", "r²SCAN puts the magnetic metals Cr, Fe and Co too low in energy beside many of their compounds, so one that has been made can seem unstable, most of all where that element is among its competing phases.", "r²SCAN can give a metal moments that are too large, or that the real one lacks, and can choose the wrong order."], "caution": "Some of these results are doubtful; see the notes after them.", "values": {"magnetic_order": "antiferromagnetic", "kind_of_order_is_decided_in_this_method": true, "net_moment_μB_per_formula_unit": 0.0, "site_moments_μB": {"Fe1": [2.22, -2.22], "Fe2": [2.37, -2.37]}, "list_of_orders": [{"order": "spins opposed in none of the Fe1–Fe1 pairs at 2.49 Å, none of the Fe1–Fe2 pairs at 2.53 Å, all of the Fe2–Fe2 pairs at 3.42 Å and all of the Fe1–Fe1 pairs at 4.05 Å", "energy_meV_per_magnetic_atom": -11.7}, {"order": "parallel spins", "energy_meV_per_magnetic_atom": 0}, {"order": "spins opposed in none of the Fe1–Fe1 pairs at 2.49 Å, none of the Fe1–Fe2 pairs at 2.53 Å, none of the Fe2–Fe2 pairs at 3.42 Å and all of the Fe1–Fe1 pairs at 4.05 Å", "energy_meV_per_magnetic_atom": 7.1}, {"order": "the ground state's order (spins opposed in none of the Fe1–Fe1 pairs at 2.49 Å, all of the Fe1–Fe2 pairs at 2.53 Å, all of the Fe2–Fe2 pairs at 3.42 Å and all of the Fe1–Fe1 pairs at 4.05 Å)", "energy_meV_per_magnetic_atom": 30}, {"order": "spins opposed in all of the Fe1–Fe1 pairs at 2.49 Å, half of the Fe1–Fe2 pairs at 2.53 Å, all of the Fe2–Fe2 pairs at 3.42 Å and all of the Fe1–Fe1 pairs at 4.05 Å", "energy_meV_per_magnetic_atom": 97}]}, "structure": {"cell": {"a": 4.918, "b": 3.97, "c": 6.92}, "sites": [["Fe", "2a", 0, 0, 0], ["Fe", "2e", 0.25, 0, 0.3447], ["Cu", "2d", 0, 0.5, 0.5], ["Ge", "2e", 0.25, 0, 0.6913], ["Ge", "2f", 0.25, 0.5, 0.1356]], "relaxed_in": "r²SCAN", "starting_structure": "a measured one from the Crystallography Open Database"}, "measured": ["The measured magnetic order of its Fe atoms is antiferromagnetic, in an incommensurate spin-density wave, at 4 K, by neutron diffraction, on a powder (May et al., Scientific Reports, 2016).", "A real order can be non-collinear, or repeat over a longer distance than any of the few arrangements that are calculated."], "ground_state": {"method": "r²SCAN", "program": "dft", "energy_above_hull_meV_per_atom": 52}, "notes_on_the_results": {"notes": ["By their coarse meshes of k-points, the list's energies can be several meV off.", "Spins are parallel out to 2.46 Å, and opposed in all of the Fe1–Fe2 pairs at 2.68 Å and in all of the Fe2–Fe2 pairs at 3.27 Å. The spins form alternating (011) layers, 1.2 Å apart.", "This is the lowest state found from 15 collinear starts. The list's distances and energies, per Fe, are from rougher runs with fewer k-points, on the structure relaxed from parallel spins. With the two compared states relaxed and with the full k-points, this state lies 34 meV per Fe below parallel spins. The order that is lowest in the list was relaxed too, and ended clearly higher. The list leaves out further states, from +54 up.", "This order ends lower than in the list, after a relaxation that strains the crystal by up to 2.6% and shifts atoms by up to 0.12 Å."]}}